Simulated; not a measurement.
{"formula": "LiErW2O8", "space_group": "P2/c", "property": "electric field gradients and quadrupole couplings", "method": {"name": "r²SCAN", "program": "our DFT code", "known_error": "In our tests on 74 crystals, 83 quadrupole couplings of various elements lay typically 10% from the measured ones, and within 25% four times in five, though small ones can be far off."}, "notes": ["The gradients are for atoms at rest. Vzz is the tensor's principal value of largest size. A coupling is the size of eQVzz/h, for the isotope's tabulated quadrupole moment Q (Stone, IAEA, INDC(NDS)-0833, 2021). A site's number counts its element's sites in the structure's order.", "Spin–orbit coupling is left out, which can move the gradients at and beside W. In our tests it moved some heavy elements' by next to nothing, and Bi's in Bi₂Se₃ by over half.", "We haven't compared a gradient at W with measurement, so the known error doesn't cover it.", "Any hyperfine field from the 4f moments of Er is left out.", "The remaining notes are on the crystal's structure and ground state.", "Er is calculated as trivalent, with its 4f electrons held in the core, so their moment and levels are left out. Its PAW file is pslibrary's, regenerated with an added f projector that was set by agreement with VASP.", "The gap in r²SCAN is usually too narrow, but the 4f levels that are left out, above all Pr's and Tb's, can really lie inside a wide gap, and make the real one narrower still.", "The ground state's values with spin–orbit coupling are our DFT code's without it, plus the changes that VASP finds in r²SCAN, since our DFT code can't add it with our PAW files that hold 4f electrons in the core."], "caution": "Some of these results are doubtful; see the notes after them.", "values": {"sites": {"Li": {"Vzz_1e21_V_per_m2": 0.1, "asymmetry": 0.75, "Vzz_axis": "along b", "isotope": "7Li", "quadrupole_coupling_size_MHz": 0.097, "highest_NQR_line_MHz": 0.053}, "Er": {"Vzz_1e21_V_per_m2": null}, "W": {"Vzz_1e21_V_per_m2": 23.7, "asymmetry": 0.96}, "O1": {"Vzz_1e21_V_per_m2": 3.22, "asymmetry": 0.74, "isotope": "17O", "quadrupole_coupling_size_MHz": 1.99, "highest_NQR_line_MHz": 0.55}, "O2": {"Vzz_1e21_V_per_m2": -1.38, "asymmetry": 0.78, "isotope": "17O", "quadrupole_coupling_size_MHz": 0.853, "highest_NQR_line_MHz": 0.234}, "O3": {"Vzz_1e21_V_per_m2": -1.74, "asymmetry": 0.56, "isotope": "17O", "quadrupole_coupling_size_MHz": 1.07, "highest_NQR_line_MHz": 0.306}, "O4": {"Vzz_1e21_V_per_m2": 2.07, "asymmetry": 0.75, "isotope": "17O", "quadrupole_coupling_size_MHz": 1.28, "highest_NQR_line_MHz": 0.353}}}, "structure": {"cell": {"a": 4.97, "b": 5.845, "c": 10.838, "beta": 114.23}, "sites": [["Li", "2e", 0, 0.2657, 0.25], ["Er", "2f", 0.5, 0.6892, 0.25], ["W", "4g", 0.2657, 0.181, 0.0169], ["O", "4g", 0.1513, 0.1079, 0.5964], ["O", "4g", 0.2275, 0.3739, 0.1354], ["O", "4g", 0.2848, 0.3675, 0.89], ["O", "4g", 0.35, 0.089, 0.3869]], "relaxed_in": "r²SCAN", "starting_structure": "a calculated one from the Materials Project"}, "ground_state": {"method": "r²SCAN", "program": "our DFT code", "energy_above_hull_meV_per_atom": 0, "magnetic_order_without_4f_moments": "none"}, "notes_on_the_results": {"notes": ["In 10²¹ V/m², Vzz comes out as +13.9 (asymmetry 0.71) at Er. That isn't given as a value, since the 4f electrons are frozen as a round shell, which leaves out their own gradient.", "Where the asymmetry is near 1, Vzz's sign and axis say little."]}, "run_times": {"this_property": ["Our DFT code, r²SCAN single point with electric field gradients (24 atoms, 140 k-points): 8 s on 16 vCPUs (AMD EPYC)."]}}